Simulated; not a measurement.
{"formula": "ZnGeP2", "space_group": "I-42d", "property": "relaxed structure and ground state", "method": {"name": "BLYP", "program": "dft", "in_general": "The crystal is relaxed with density functional theory in a plane-wave PAW code, using BLYP, a GGA functional, with spin. DFT starts from a learned potential's guess (PET-MAD or PET-OMat) where that lies near the starting structure, and from the starting structure too where the guess goes far. A few collinear magnetic orders are tried wherever a moment survives, and the relaxation keeps the starting symmetry unless such an order lowers it. All this is at 0 K, for perfectly ordered crystals, without zero-point energy, spin–orbit coupling, a Hubbard U or long-range dispersion forces."}, "values": {"volume_Å3_per_atom": 21.67, "density_g_per_cm3": 3.83, "formation_energy_eV_per_atom": -0.254, "band_gap_eV": 0.68, "least_direct_gap_eV": 0.68, "magnetic_order": "none"}, "structure": {"cell": {"a": 5.601, "c": 11.053}, "sites": [["Zn", "4a", 0, 0, 0], ["Ge", "4b", 0, 0, 0.5], ["P", "8d", 0.254, 0.25, 0.125]], "relaxed_in": "BLYP", "starting_structure": "a measured one from the Crystallography Open Database", "before_relaxation": {"space_group": "I-42d", "cell": {"a": 5.46, "c": 10.76}, "sites": [["Zn", "4a", 0, 0, 0], ["Ge", "4b", 0, 0, 0.5], ["P", "8d", 0.264, 0.25, 0.125]]}}, "measured": ["Measured at an unlisted temperature: a = 5.460 Å and c = 10.760 Å (Pfister, Acta Crystallographica 11, 221, 1958; COD 2310649). The relaxed volume is 8.1% larger. In the measured cell, the relaxed fractional coordinates put every atom within 0.06 Å of its measured place."], "notes_on_the_results": {"notes": ["Relaxed ZnGeP₂: space group I-42d, 8 atoms in the primitive cell, 21.67 Å³ per atom, 3.83 g/cm³", "Neighbours: Zn has 4 P at 2.43 Å [ZnP₄ tetrahedron]. Ge has 4 P at 2.40 Å [GeP₄ tetrahedron]. P has 2 Ge at 2.40 Å and 2 Zn at 2.43 Å. The shortest Zn–Zn distance is 3.93 Å, Zn–Ge 3.93 Å and Ge–Ge 3.93 Å.", "Formation energy: −0.254 eV per atom, from hcp Zn (space group P6_3/mmc), Ge (space group Fd-3m) and black P (space group Cmce; measured enthalpies start from red P or else from white P, which lies higher).", "Magnetism: no moments survive from a start with parallel spins.", "Band gap (BLYP): 0.68 eV, direct, at Γ."]}, "run_times": {"this_calculation": ["BLYP single point, 3 runs (8 atoms): from 6 s (256 k-points) to 7 s (75 k-points, spin-polarised) on 4 vCPUs (Intel Xeon), summing to 19 s.", "BLYP relaxation, 2 runs (8 atoms): 8 s (5×5×5 k-mesh, 2 steps) and 10 s (75 k-points, 5 steps) on 4 vCPUs (Intel Xeon).", "BLYP single point with band energies, 2 runs (8 atoms, 147 k-points): 14 s (bands at 3 k-points) and 16 s (bands at 90 k-points) on 4 vCPUs (Intel Xeon).", "Together these used 4.5 vCPU-minutes."]}}